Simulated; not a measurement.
{"material": "Re(0001) on SnO₂(100) (rutile structure)", "family": "metal films on oxides and halides", "design": {"metal": "Re(0001)", "substrate": "SnO2(100)"}, "interface": "Re(0001) on SnO₂(100) (rutile structure)", "metal_structure": "hcp", "model": "A clean film on a clean face, at 0 K. It is strained to a common cell with at least six of its atoms to a layer, and never to a smaller one or a multiple of that, even where the two lattices match, so it usually meets the face at many different sites. The work of adhesion is the work to part them, or twice the metal's surface energy if that is less. The contact angle follows from it by the Young–Dupré equation.", "method": "r²SCAN+rVV10 with PAW at 450 eV, in the DFT code. The learned potential PET-MAD searched for the face's reconstruction and the film's placing, and DFT relaxed the lowest that it found, with the ceramic's lower half held and the film's outer layers rigid. There is no dipole correction. Each material's crystal and surface energy, and an insulator's band edges, were calculated once beforehand, and aren't among this design's timed runs.", "check_against_measurements": {"summary": "The work of adhesion was compared with published wetting, mostly read at second hand (Harding 1970, Ogino 1973, Li 1992, Gladkikh 2015, and others). Nearly all is of liquid drops, whose works were divided by 0.78, the median ratio of the liquids' measured tensions to the calculated surface energies. On 46 pairs, changes were 0.73 J/m² off, against 0.84 for predicting none, but changes of substrate alone were no better than predicting none, and Fe, Co and Ni on silica came out about 1 J/m² too low. So the least change is supported only for a change of metal. A single contact angle, fitted to all pairs, does better, at 0.60. Pairs that reacted in the laboratory were left out, though some are allowed here, such as Ti on MgO. The angle was not scored, and the height and the barrier are unchecked. Three pairs that were found later, on Y₂O₃ and BaTiO₃, were missed by 0.4 to 0.6 J/m², and leave those figures nearly as they are. Only 16 of the listed crystals were compared, so the rest are unchecked, as are films of Sb, Bi and compounds.", "properties": {"work of adhesion": {"bar": "missed, with an error in a change of 0.73 J/m² where at most 0.45 was allowed, and 73% of signs right where 80% were needed", "least_change_taken_as_resolved": "0.8 J/m²"}}, "failed": {"a work of adhesion's change between two substrates": "an error in a change of 0.68 J/m², against a bar of 0.45 and 0.60 for predicting no change"}}, "warnings": ["A barrier below about 1 eV may be no barrier at all, since r²SCAN's Fermi level stops near its own conduction edge, which lies up to 0.8 eV below HSE06's."], "caution": "Some of these results are doubtful; see the notes after them.", "work_of_adhesion_J_per_m2": 3.2, "work_to_part_J_per_m2": 3.2, "work_to_part_before_sides_relax_J_per_m2": 8.09, "work_to_part_by_PET_MAD_J_per_m2": 2.94, "given_back_as_sides_relax_J_per_m2": {"film": 0.12, "ceramic": 4.77}, "contact_angle_degrees": 90, "metal_surface_energy_J_per_m2": 3.21, "ceramic_surface_energy_mean_of_both_faces_J_per_m2": 1.69, "first_layer_above_highest_ceramic_atom_angstrom": 1.23, "first_layer_to_nearest_ceramic_atom": {"Re–O": {"least_angstrom": 1.99, "mean_angstrom": 2.14, "film_atoms": 14, "film_atoms_near_the_least": 13, "near_means_within_angstrom": 0.35}, "Re–Sn": {"least_angstrom": 2.66, "mean_angstrom": 3.04, "film_atoms": 14, "film_atoms_near_the_least": 6, "near_means_within_angstrom": 0.35}}, "in_the_top_angstrom_of_a_cell_of_the_bare_face": "1 O", "area_angstrom2": 91.0, "film_principal_strains": [-0.0043, -0.0045], "angle_as_laid_between_film_shortest_in_plane_bond_and_face_shortest_repeat_degrees": 0.0, "k_mesh": [5, 2, 1], "electron_barrier_with_HSE06_edges_eV": -0.66, "ceramic_HSE06_gap_on_its_mesh_eV": 2.92, "barrier_range_over_the_middle_atoms_eV": 0.34, "barrier_definition": "The bulk's HSE06 conduction edge, lined up on the electrostatic potential at the slab's middle atoms, less the slab's r²SCAN+rVV10 Fermi level. The range is the span of those atoms' line-ups. That span is between single sites of a thin, relaxed slab, and isn't the mean's error. In 173 test designs the innermost atoms alone moved the mean by at most about 0.25 eV.", "bulk_HSE06_and_r2SCAN_edges_seconds_on_16_CPUs": 33, "structure_relaxed_by_PET_MAD": {"cell_angstrom": [[-4.746, 0.0, 0.0], [0.0, -19.185, 0.0], [0.0, 0.0, 28.52]], "elements": ["O", "O", "O", "O", "O", "O", "Sn", "Sn", "Sn", "Sn", "Sn", "Sn", "O", "O", "O", "O", "O", "O", "O", "O", "O", "O", "O", "O", "Sn", "Sn", "Sn", "Sn", "Sn", "Sn", "O", "O", "O", "O", "O", "O", "O", "O", "O", "O", "O", "O", "Sn", "Sn", "Sn", "Sn", "Sn", "Sn", "O", "O", "O", "O", "O", "O", "O", "O", "O", "O", "O", "O", "Sn", "Sn", "Sn", "Sn", "Sn", "Sn", "O", "O", "O", "O", "O", "O", "Re", "Re", "Re", "Re", "Re", "Re", "Re", "Re", "Re", "Re", "Re", "Re", "Re", "Re", "Re", "Re", "Re", "Re", "Re", "Re", "Re", "Re", "Re", "Re", "Re", "Re", "Re", "Re", "Re", "Re", "Re", "Re", "Re", "Re", "Re", "Re", "Re", "Re", "Re", "Re", "Re", "Re", "Re", "Re", "Re", "Re", "Re", "Re", "Re", "Re", "Re", "Re", "Re", "Re", "Re", "Re"], "positions_angstrom": [[-4.074, -14.388, 5.5], [-4.074, -11.191, 5.5], [-4.074, -7.993, 5.5], [-4.074, -4.796, 5.5], [-4.074, -1.598, 5.5], [-4.074, -17.586, 5.5], [-4.683, -15.987, 6.531], [-4.683, -12.789, 6.531], [-4.683, -9.592, 6.531], [-4.683, -6.394, 6.531], [-4.683, -3.197, 6.531], [-4.683, -19.184, 6.531], [-1.045, -14.388, 7.392], [-1.045, -11.191, 7.392], [-1.045, -7.993, 7.392], [-1.045, -4.796, 7.392], [-1.045, -1.598, 7.392], [-1.045, -17.586, 7.392], [-3.343, -15.987, 8.046], [-3.343, -12.79, 8.046], [-3.343, -9.592, 8.046], [-3.343, -6.395, 8.046], [-3.343, -3.197, 8.046], [-3.343, 0.0, 8.046], [-2.374, -14.388, 8.936], [-2.374, -11.191, 8.936], [-2.374, -7.994, 8.936], [-2.374, -4.796, 8.936], [-2.374, -1.599, 8.936], [-2.374, -17.586, 8.936], [-1.451, -15.987, 9.857], [-1.451, -12.79, 9.857], [-1.451, -9.592, 9.857], [-1.451, -6.395, 9.857], [-1.451, -3.197, 9.857], [-1.451, 0.0, 9.857], [-3.804, -14.387, 10.454], [-3.806, -11.19, 10.445], [-3.803, -7.988, 10.438], [-3.81, -4.795, 10.423], [-3.803, -1.603, 10.437], [-3.806, -17.585, 10.443], [-0.008, -15.989, 11.315], [-0.008, -12.787, 11.317], [-0.012, -9.587, 11.302], [-0.005, -6.388, 11.301], [-0.006, -3.204, 11.3], [-0.012, -0.006, 11.299], [-0.87, -14.388, 12.346], [-0.885, -11.19, 12.322], [-0.907, -7.99, 12.285], [-0.914, -4.797, 12.276], [-0.911, -1.602, 12.279], [-0.888, -17.587, 12.316], [-3.259, -16.003, 12.787], [-3.258, -12.776, 12.792], [-3.286, -9.564, 12.769], [-3.308, -6.356, 12.798], [-3.312, -3.235, 12.799], [-3.29, -0.028, 12.767], [-2.404, -14.39, 13.726], [-2.404, -11.158, 13.713], [-2.413, -7.965, 13.683], [-2.366, -4.795, 13.742], [-2.415, -1.625, 13.677], [-2.405, -17.616, 13.706], [-0.139, -15.738, 15.134], [-0.148, -12.975, 15.133], [-0.091, -10.216, 15.122], [-0.028, -7.458, 15.135], [-0.023, -2.065, 15.133], [-0.081, 0.692, 15.125], [-4.028, -11.612, 16.364], [-6.5, -10.241, 16.32], [-4.032, -14.353, 16.357], [-6.507, -12.979, 16.371], [-4.025, -17.096, 16.37], [-6.505, -15.719, 16.364], [-4.013, -19.838, 16.393], [-6.497, -18.459, 16.318], [-4.067, -22.623, 16.417], [-6.48, -21.218, 16.282], [-4.068, -25.265, 16.416], [-6.487, -23.944, 16.351], [-4.015, -28.055, 16.389], [-6.481, -26.667, 16.284], [-4.839, -12.977, 18.534], [-7.199, -11.596, 18.528], [-4.84, -15.721, 18.534], [-7.204, -14.352, 18.536], [-4.84, -18.463, 18.542], [-7.197, -17.105, 18.527], [-4.849, -21.201, 18.556], [-7.188, -19.844, 18.512], [-4.869, -23.943, 18.566], [-7.209, -22.569, 18.521], [-4.849, -26.684, 18.554], [-7.21, -25.318, 18.52], [-4.841, -10.236, 18.54], [-7.191, -28.042, 18.512], [-4.045, -11.616, 20.796], [-6.418, -10.246, 20.796], [-4.045, -14.357, 20.796], [-6.418, -12.986, 20.796], [-4.045, -17.097, 20.796], [-6.418, -15.727, 20.796], [-4.045, -19.838, 20.796], [-6.418, -18.468, 20.796], [-4.045, -22.579, 20.796], [-6.418, -21.208, 20.796], [-4.045, -25.319, 20.796], [-6.418, -23.949, 20.796], [-4.045, -28.06, 20.796], [-6.418, -26.69, 20.796], [-4.836, -12.986, 23.02], [-7.209, -11.616, 23.02], [-4.836, -15.727, 23.02], [-7.209, -14.357, 23.02], [-4.836, -18.468, 23.02], [-7.209, -17.097, 23.02], [-4.836, -21.208, 23.02], [-7.209, -19.838, 23.02], [-4.836, -23.949, 23.02], [-7.209, -22.578, 23.02], [-4.836, -26.69, 23.02], [-7.209, -25.319, 23.02], [-4.836, -10.246, 23.02], [-7.209, -28.06, 23.02]]}, "structure_relaxed_by_DFT": {"cell_angstrom": [[-4.746, 0.0, 0.0], [0.0, -19.185, 0.0], [0.0, 0.0, 28.52]], "elements": ["O", "O", "O", "O", "O", "O", "Sn", "Sn", "Sn", "Sn", "Sn", "Sn", "O", "O", "O", "O", "O", "O", "O", "O", "O", "O", "O", "O", "Sn", "Sn", "Sn", "Sn", "Sn", "Sn", "O", "O", "O", "O", "O", "O", "O", "O", "O", "O", "O", "O", "Sn", "Sn", "Sn", "Sn", "Sn", "Sn", "O", "O", "O", "O", "O", "O", "O", "O", "O", "O", "O", "O", "Sn", "Sn", "Sn", "Sn", "Sn", "Sn", "O", "O", "O", "O", "O", "O", "Re", "Re", "Re", "Re", "Re", "Re", "Re", "Re", "Re", "Re", "Re", "Re", "Re", "Re", "Re", "Re", "Re", "Re", "Re", "Re", "Re", "Re", "Re", "Re", "Re", "Re", "Re", "Re", "Re", "Re", "Re", "Re", "Re", "Re", "Re", "Re", "Re", "Re", "Re", "Re", "Re", "Re", "Re", "Re", "Re", "Re", "Re", "Re", "Re", "Re", "Re", "Re", "Re", "Re", "Re", "Re"], "positions_angstrom": [[-4.074, -14.388, 5.5], [-4.074, -11.191, 5.5], [-4.074, -7.993, 5.5], [-4.074, -4.796, 5.5], [-4.074, -1.598, 5.5], [-4.074, -17.586, 5.5], [-4.683, -15.987, 6.531], [-4.683, -12.789, 6.531], [-4.683, -9.592, 6.531], [-4.683, -6.394, 6.531], [-4.683, -3.197, 6.531], [-4.683, -19.184, 6.531], [-1.045, -14.388, 7.392], [-1.045, -11.191, 7.392], [-1.045, -7.993, 7.392], [-1.045, -4.796, 7.392], [-1.045, -1.598, 7.392], [-1.045, -17.586, 7.392], [-3.343, -15.987, 8.046], [-3.343, -12.79, 8.046], [-3.343, -9.592, 8.046], [-3.343, -6.395, 8.046], [-3.343, -3.197, 8.046], [-3.343, 0.0, 8.046], [-2.374, -14.388, 8.936], [-2.374, -11.191, 8.936], [-2.374, -7.994, 8.936], [-2.374, -4.796, 8.936], [-2.374, -1.599, 8.936], [-2.374, -17.586, 8.936], [-1.451, -15.987, 9.857], [-1.451, -12.79, 9.857], [-1.451, -9.592, 9.857], [-1.451, -6.395, 9.857], [-1.451, -3.197, 9.857], [-1.451, 0.0, 9.857], [-3.818, -14.389, 10.412], [-3.822, -11.189, 10.404], [-3.821, -7.99, 10.396], [-3.828, -4.796, 10.376], [-3.822, -1.603, 10.395], [-3.824, -17.589, 10.4], [0.001, -15.992, 11.312], [0.002, -12.786, 11.315], [-0.007, -9.584, 11.303], [0.005, -6.388, 11.299], [0.004, -3.204, 11.298], [-0.009, -0.009, 11.302], [-0.86, -14.389, 12.327], [-0.876, -11.19, 12.306], [-0.9, -7.987, 12.276], [-0.908, -4.796, 12.244], [-0.905, -1.606, 12.272], [-0.881, -17.587, 12.3], [-3.227, -16.007, 12.737], [-3.222, -12.776, 12.743], [-3.256, -9.558, 12.72], [-3.278, -6.348, 12.754], [-3.284, -3.241, 12.757], [-3.263, -0.033, 12.721], [-2.396, -14.395, 13.718], [-2.4, -11.153, 13.71], [-2.419, -7.959, 13.694], [-2.327, -4.794, 13.744], [-2.422, -1.63, 13.692], [-2.402, -17.624, 13.708], [-0.087, -15.732, 15.111], [-0.096, -12.976, 15.112], [-0.044, -10.225, 15.107], [0.002, -7.454, 15.12], [0.006, -2.067, 15.121], [-0.036, 0.702, 15.108], [-4.032, -11.615, 16.381], [-6.494, -10.257, 16.291], [-4.035, -14.353, 16.379], [-6.496, -12.99, 16.337], [-4.03, -17.09, 16.383], [-6.496, -15.714, 16.327], [-4.012, -19.836, 16.386], [-6.492, -18.452, 16.29], [-4.054, -22.618, 16.401], [-6.475, -21.216, 16.285], [-4.055, -25.276, 16.4], [-6.468, -23.947, 16.339], [-4.016, -28.058, 16.385], [-6.476, -26.677, 16.285], [-4.87, -12.982, 18.473], [-7.195, -11.606, 18.475], [-4.868, -15.726, 18.472], [-7.203, -14.355, 18.487], [-4.855, -18.469, 18.479], [-7.192, -17.101, 18.472], [-4.845, -21.212, 18.487], [-7.177, -19.844, 18.465], [-4.876, -23.946, 18.516], [-7.194, -22.573, 18.474], [-4.847, -26.68, 18.486], [-7.195, -25.32, 18.472], [-4.858, -10.239, 18.477], [-7.18, -28.048, 18.464], [-4.052, -11.613, 20.767], [-6.425, -10.243, 20.767], [-4.052, -14.354, 20.767], [-6.425, -12.984, 20.767], [-4.052, -17.095, 20.767], [-6.425, -15.724, 20.767], [-4.052, -19.835, 20.767], [-6.425, -18.465, 20.767], [-4.052, -22.576, 20.767], [-6.425, -21.206, 20.767], [-4.052, -25.316, 20.767], [-6.425, -23.946, 20.767], [-4.052, -28.057, 20.767], [-6.425, -26.687, 20.767], [-4.843, -12.984, 22.992], [-7.216, -11.613, 22.992], [-4.843, -15.724, 22.992], [-7.216, -14.354, 22.992], [-4.843, -18.465, 22.992], [-7.216, -17.094, 22.992], [-4.843, -21.206, 22.992], [-7.216, -19.835, 22.992], [-4.843, -23.946, 22.992], [-7.216, -22.576, 22.992], [-4.843, -26.687, 22.992], [-7.216, -25.316, 22.992], [-4.843, -10.243, 22.992], [-7.216, -28.057, 22.992]]}, "notes_on_the_results": {"known_limit": "The size of a negative barrier is unsure. Such a value says only that this method finds no barrier, with r²SCAN+rVV10's Fermi level above even HSE06's bulk conduction edge. Electrons can then enter the ceramic and bend its bands over 1 to 3 nm, so the value depends on the depth at which it's read, which here is the middle of a thin slab. On TiO₂ and titanates, and less so on NaTaO₃ and WO₃, a negative value may come more from the line-up than from bending, as it depends on which atoms place the edge. Which atoms place the edge correctly wasn't established.", "warnings": ["This interface has reacted: the film has pulled 6 O out of place, breaking each one's shortest bond to the ceramic. So these works are not those of an intact interface.", "The ceramic's top, from which the height is taken, is at its highest O, and 0.38 Å above the bare face's. Of the atoms in its outer 1 Å, 6 of 6 O have risen by 0.36 to 0.38 Å. The rest have kept their heights within 0.1 Å.", "Relaxed from where they part, the two sides would give 4.52 J/m². The work to part is less, since a side lies lower when it's relaxed as it was first made."]}, "run_times": ["search of a film's placings with PET-MAD (128 atoms): 189 s on 16 vCPUs (AMD EPYC).", "r²SCAN+rVV10 relaxation of a slab, 7 runs (56 to 128 atoms): 62 to 1,619 s each on 16 vCPUs (AMD EPYC, Intel Xeon).", "r²SCAN+rVV10 levels of a slab (128 atoms): 107 s on 16 vCPUs (AMD EPYC)."]}